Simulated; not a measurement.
{"formula": "Pd6PtAu2", "space_group": "C2/m", "property": "magnetic moments under pressure", "method": {"name": "r²SCAN, from cells of slightly less and more volume with the shape and atoms relaxed, at 0 K", "program": "dft", "known_error": "In our tests of r²SCAN on three strongly magnetic metals, the net moment's fall with pressure was within 12% of the measured one in two of them, but three times too small in YFe₂, and in 29 crystals whose d ln m/d ln V was 1 or more, another meta-GGA found no magnetic order in half, and typically differed by a factor of two in the rest."}, "notes": ["The values leave out spin–orbit coupling."], "caution": "The crystal's structure or ground state is in some doubt; see the notes after the results.", "values": {"log_moment_slope_with_log_volume": 2.04, "hydrostatic_bulk_modulus_GPa": 183}, "structure": {"cell": {"a": 8.869, "b": 3.957, "c": 8.415, "beta": 108.75}, "sites": [["Pd", "4i", 0.0032, 0, 0.6722], ["Pd", "4i", 0.3302, 0, 0.1076], ["Pd", "4i", 0.3391, 0, 0.7843], ["Pt", "2a", 0, 0, 0], ["Au", "4i", 0.3325, 0, 0.4416]], "relaxed_in": "r²SCAN", "starting_structure": "a calculated one from the Alexandria database"}, "ground_state": {"method": "r²SCAN", "program": "dft", "energy_above_hull_meV_per_atom": 16, "magnetic_order": "ferromagnetic", "kind_of_order_is_decided_in_this_method": false}, "notes_on_the_results": {"notes": ["With 2% less and more volume (steps of 0.02 in ln V), and the shape and atoms relaxed, in the same magnetic order, the pressure changes by +3.86 and −3.46 GPa, which is a bulk modulus of 183 GPa. Each 1% of volume changes a by 0.34%, b by 0.32% and c by 0.35%, and the angles too.", "The integral of the spin density's size, which is 0.27 μB per atom, changes by −4.93% when squeezed and by +3.24% when stretched, so d ln m/d ln V is 2.04. The net moment changes by −0.101 and +0.064 μB per formula unit.", "The remaining notes are on the crystal's structure and ground state.", "The magnetic order is undecided, since the lowest states are too close to rank with confidence. DFT often gives a metal weak moments that the real one lacks, so this one's may not be real.", "The moments vanish in a run with spin–orbit coupling, so the magnetic order that is given may exist only without it."]}, "run_times": {"this_property": ["r²SCAN relaxation in a fixed cell, 9 runs (9 atoms, 675 k-points, spin-polarised): from 21 s (3 steps) to 75 s (2 steps) on 16 vCPUs, summing to 8.4 min."]}}